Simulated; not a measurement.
{"formula": "LaMoN3", "space_group": "R3c", "property": "spin–orbit splittings at the band edges", "method": {"name": "r²SCAN with spin–orbit coupling", "program": "dft", "known_error": "In our tests on 11 semiconductors with no atom heavier than tellurium, r²SCAN's split-off energies were typically 5% under the measured ones (in Carrier and Wei, arXiv:cond-mat/0403409), while its gaps are usually too narrow, and its spin splittings have had only one test against measurement (Sakano et al., arXiv:1205.3005)."}, "notes": ["The bands, and so the gap, were made self-consistent with spin–orbit coupling, with no atom moved.", "Coordinates of k are in the reciprocal axes of the conventional cell.", "The remaining notes are on the crystal's structure and ground state.", "The gap in r²SCAN is typically 20 to 30% too narrow, by our tests."], "structure": {"cell": {"a": 5.694, "c": 14.031}, "sites": [["La", "6a", 0, 0, 0], ["Mo", "6a", 0, 0, 0.247], ["N", "18b", 0.1147, 0.335, 0.3561]], "relaxed_in": "r²SCAN", "starting_structure": "a calculated one from the Materials Project"}, "values": {"r²SCAN_gap_without_the_coupling_eV": 1.43, "r²SCAN_gap_with_the_coupling_eV": 1.37, "valence_top_at": "zone-boundary point k = (0, 0.5, 1)", "conduction_bottom_at": "near k = (0.41, 0, 0.5)", "valence_spin_splitting_meV": 0, "valence_spin_splitting_coefficient_α_eV_Å": "under 0.05", "conduction_spin_splitting_meV": 100}, "ground_state": {"method": "r²SCAN", "program": "dft", "energy_above_hull_meV_per_atom": 0, "magnetic_order": "none"}, "notes_on_the_results": {"notes": ["Without the coupling, neither edge is a threefold level that lies clear of the other bands, so no split-off energy is given.", "Spins at the valence edge: the band's two branches lie within 1 meV of each other. Near the zone-boundary point k = (0, 0.5, 1) they have no splitting that is linear in k, or one with a coefficient under 0.05 eV Å.", "Spins at the conduction edge: the band's two branches lie 103 meV apart. The edge lies 0.119 Å⁻¹ from the zone-boundary point k = (0.5, 0, 0.5), where time reversal makes them meet, and 113 meV lower than the band there. That is more than the splitting, so the edge has been moved by something else, and no linear coefficient describes it. Close to that point the band's branches part by 2αk, with α of 1.75 eV Å roughly along [2 1 0] and next to nothing across it, which doesn't count as the edge's."]}, "run_times": {"this_property": ["r²SCAN+SOC single point with band energies (10 atoms, 4×4×4 k-mesh, with a search for the band edges over many further k-points): 19 s on 16 vCPUs (AMD EPYC)."]}}